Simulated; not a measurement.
{"property": "core-level binding energies and their shifts (XPS)", "surface": "bare cubic TaN(100), distorted", "species": "AcOH (acetic acid), adsorbed whole. 2 of its O are each bonded to 1 Ta of the surface; 1 of its C is bonded to 1 N of the surface.", "series": ["Core levels after adsorption of the carboxylic acids, RCOOH, on bare cubic TaN(100), distorted, changing the group R", "Core levels after adsorption of AcOH on the bare (100) faces of cubic nitrides and carbides, changing the compound"], "slab": "The slab was cut from the bulk crystal, with 3 atomic layers. The lowest is held at the bulk's places. The best arrangements from annealing with the learned potential PET-MAD-S were at most 0.01 eV lower in DFT. Here its cell has 48 Ta, 48 N, 2 C, 2 O and 4 H in all, on 1.54 nm², which makes 0.65 of the added species per nm². Real cubic TaN has vacancies. This perfect, thin slab distorts, which lifts one top N in four and lowers the energy by about 0.17 eV for each top Ta. That pattern is this cell's, not a measured one, and an adsorbate can change it. The clean face is metastable, as a rearranged form of a slab of 64 atoms lies about 0.9 eV lower in r²SCAN+rVV10.", "definition": "A binding energy is the energy that takes one electron out of that atom's core shell, with the other electrons relaxed and the nuclei held, as in the main line of an X-ray photoelectron spectrum (XPS). It counts from the Fermi level. For a shift from a gas, the clean face's work function is added. A shift is this line less the other, so that a positive one is a higher binding energy. Its initial-state part is the change in the depth of the shell's Kohn–Sham level without a hole, and its final-state part is the rest, which is negative where the hole is better screened. Satellites, multiplets and vibrations are left out.", "method": "Plane-wave PAW DFT in VASP 6.6.1, in r²SCAN, RPBE and PBEsol, all on that one structure, with a cutoff of 450 eV, real-space projectors, Gaussian smearing of 0.15 eV, a Γ-centred 3×3 mesh, and the Coulomb kernel cut off across the vacuum. The PAW files are Ta_pv, N_GW, C, O and H. Each energy is the difference of two self-consistent total energies, with and without the hole (ΔSCF). The hole is spherical and has no spin, and the rest of the core is frozen. The runs have no spin. The electron goes to the Fermi level. Our own classical correction, for a charge and its mirror image with the calculated dipole, takes out the repulsion of the hole's periodic images. Charges are Bader's, from critic2, and count the hole's own. They're only a rough guide to a shift, since a hole makes its atom's basin swell, and the border between two atoms of one element moves easily. So a species' gain of Bader electrons overstates what the hole draws from the slab, most of all where its atom is bonded to the surface. A bond here is a distance within about 0.4 Å of the sum of two covalent radii.", "scale": "The calculation gives only differences, so each functional is made to match one measured line of each element, which no shift depends on: O 1s at 539.9 eV in H2O gas (as given by Ozaki et al., 2016); C 1s at 290.84 eV in CH4 gas (as given by Wang and Chong, 2025); Ta 4f7/2 at 21.6 eV from the Fermi level in tantalum (as given by the X-Ray Data Booklet); N 1s at 405.52 eV in NH3 gas (as given by Jana and Herbert, 2023).", "known_errors": "Our lab check was on faces of metals, clean and with atoms or small molecules. r²SCAN missed 19 measured shifts of the substrate's own top atoms by 0.07 eV on average, or 20% of their mean size (RPBE by 0.06 eV and PBEsol by 0.06 eV), and by 0.1 at most, and had the right sign in 15 of the 15 of 0.2 eV or more. It missed 34 binding energies by 0.20 eV on average, or 0.05% (RPBE by 0.26 eV and PBEsol by 0.27 eV), and by 0.7 at most. In a change of those from one species or surface to another it missed by 0.29 eV, or 23% of the changes' mean size. That met our own marks. It had no case like this one, with such a species on this sort of substrate, so these values' errors may be larger. The scale of Ta is set in a metallic crystal, and carries over to other materials less well. On such scales r²SCAN's binding energies of gases were off from measurements by -0.1 to +0.1 eV for Sn, -1.2 to -0.3 eV for Ti, -1.1 to -0.3 eV for Cr, +0.3 to +0.4 eV for Fe and +0.2 to +0.9 eV for Co (at most 0.3%), and no other element was tested. A distance between such a line and another element's has that error too, and shifts between like compounds should be surer. On the molecules by which we chose the PAW files, r²SCAN's shifts differed on average from those of all-electron PySCF, whose whole core relaxes, by 0.03 eV for O (2%; 8 molecules; 0.05 eV in the final-state part alone), 0.05 eV for C (1%; 10 molecules; 0.03 eV in the final-state part alone), 0.19 eV for Ta (6%; 3 molecules; 0.07 eV in the final-state part alone) and 0.04 eV for N (1%; 8 molecules; 0.02 eV in the final-state part alone). In tests on Al, Cu or Ru, a line moved by 0.02 eV on average and 0.07 at most with the holes twice as far apart, at the same coverage (6 holes, in PBEsol); by 0.01 eV on average and 0.02 at most with a finer k-mesh (6 holes, in PBEsol); by 0.04 eV on average and 0.14 at most with a cutoff of 600 eV and exact projectors (6 holes, in r²SCAN). At the top of a tall species the holes' distance moved one by 0.11 eV. No thicker slab of a metal was tested. No shift of a surface species from a free molecule was checked against measurements, and such a one also has the error of the face's vacuum level. The lines are for this coverage, and include the field of the species in the other cells. In three PBEsol tests outside metals, a quarter of the coverage moved a line by 0.14 to 0.37 eV, or 14 to 27% of the species' change to the vacuum level. A line also depends on its structure: bonds 0.02 Å shorter moved one molecule's Hf 4f by 0.22 eV.", "substrate": {"about": "Its own lines are of a hole in a supercell of 128 atoms of the bulk crystal, at the slab's calculated lattice. The scales' crystals have lattices of their own, so even a pure metal's line can differ a little from the one that sets its scale.", "doubt": "Ta's levels in the clean slab's middle lie 0.8 eV higher than the bulk's, from the Fermi level in r²SCAN. So the slab is probably too thin, or too distorted, and its lines and shifts may be off by as much.", "binding_energy_eV": {"Ta 4f7/2": {"r²SCAN": 24.02, "RPBE": 23.92, "PBEsol": 23.89}, "N 1s": {"r²SCAN": 398.42, "RPBE": 398.45, "PBEsol": 398.64}}, "clean_face's_work_function_eV": {"r²SCAN": 3.28, "RPBE": 3.18, "PBEsol": 3.49}, "work_function_with_the_species_in_r²SCAN_eV": 3.11}, "lines": [{"line": "O 1s", "atom": "O1", "which_is": "O in AcOH, bonded to C, and to Ta of the surface", "atoms_like_it_with_itself": 1, "bond_lengths_ang": {"C": [1.34], "surface Ta": [2.08]}, "height_over_the_clean_face's_outermost_heavy_atom_ang": 1.5, "binding_energy_eV": {"r²SCAN": 531.81, "RPBE": 531.77, "PBEsol": 531.85}, "shifts": [{"from": "free AcOH's O bonded to C", "eV": {"RPBE": -3.15, "PBEsol": -2.92}, "initial-state_part_in_r²SCAN_eV": -0.06, "final-state_part_in_r²SCAN_eV": -3.03}], "in_r²SCAN": {"bader_charge_without_and_with_the_hole_e": [-1.22, -0.73], "species'_gain_of_bader_electrons_with_the_hole": 0.52, "correction_for_the_hole's_images_already_included_eV": -0.02}}, {"line": "C 1s", "atom": "C2", "which_is": "C in AcOH, bonded to 2 O and C, and to N of the surface", "atoms_like_it_with_itself": 1, "bond_lengths_ang": {"O": [1.34, 1.56], "C": [1.5], "surface N": [1.47]}, "height_over_the_clean_face's_outermost_heavy_atom_ang": 1.6, "binding_energy_eV": {"r²SCAN": 288.94, "RPBE": 288.74, "PBEsol": 288.8}, "shifts": [{"from": "free AcOH's C bonded to 2 O and C", "eV": {"r²SCAN": -3.04, "RPBE": -3.04, "PBEsol": -2.88}, "initial-state_part_in_r²SCAN_eV": 0.42, "final-state_part_in_r²SCAN_eV": -3.46}], "in_r²SCAN": {"bader_charge_without_and_with_the_hole_e": [1.31, 0.16], "species'_gain_of_bader_electrons_with_the_hole": 0.98, "correction_for_the_hole's_images_already_included_eV": -0.01}}, {"line": "O 1s", "atom": "O3", "which_is": "O in AcOH, bonded to H and C, and to Ta of the surface", "atoms_like_it_with_itself": 1, "bond_lengths_ang": {"H": [0.97], "C": [1.56], "surface Ta": [2.22]}, "height_over_the_clean_face's_outermost_heavy_atom_ang": 1.6, "binding_energy_eV": {"r²SCAN": 533.66, "RPBE": 533.55, "PBEsol": 533.59}, "shifts": [{"from": "free AcOH's O bonded to H and C", "eV": {"r²SCAN": -3.2, "RPBE": -3.28, "PBEsol": -3.07}, "initial-state_part_in_r²SCAN_eV": 0.0, "final-state_part_in_r²SCAN_eV": -3.2}], "in_r²SCAN": {"bader_charge_without_and_with_the_hole_e": [-1.15, null], "species'_gain_of_bader_electrons_with_the_hole": 0.57, "correction_for_the_hole's_images_already_included_eV": -0.01}}, {"line": "C 1s", "atom": "C4", "which_is": "C in AcOH, bonded to 3 H and C", "atoms_like_it_with_itself": 1, "bond_lengths_ang": {"H": [1.09, 1.09, 1.09], "C": [1.5]}, "height_over_the_clean_face's_outermost_heavy_atom_ang": 2.8, "binding_energy_eV": {"r²SCAN": 285.93, "RPBE": 285.86, "PBEsol": 285.77}, "shifts": [{"from": "free AcOH's C bonded to 3 H and C", "eV": {"r²SCAN": -2.36, "RPBE": -2.45, "PBEsol": -2.3}, "initial-state_part_in_r²SCAN_eV": -0.13, "final-state_part_in_r²SCAN_eV": -2.23}], "in_r²SCAN": {"bader_charge_without_and_with_the_hole_e": [-0.02, -1.12], "species'_gain_of_bader_electrons_with_the_hole": 0.55, "correction_for_the_hole's_images_already_included_eV": -0.05}}, {"line": "Ta 4f7/2", "atom": "Ta5", "which_is": "surface Ta bonded to 5 N, and to O of the species", "atoms_like_it_with_itself": 2, "bond_lengths_ang": {"N": [2.21, 2.21, 2.22, 2.26, 2.35], "species O": [2.22]}, "height_over_the_clean_face's_outermost_heavy_atom_ang": -0.6, "binding_energy_eV": {"r²SCAN": 23.97, "RPBE": 23.81, "PBEsol": 23.77}, "shifts": [{"from": "the substrate's own line", "eV": {"r²SCAN": -0.05, "RPBE": -0.11, "PBEsol": -0.13}, "initial-state_part_in_r²SCAN_eV": -0.23, "final-state_part_in_r²SCAN_eV": 0.18}], "in_r²SCAN": {"bader_charge_without_and_with_the_hole_e": [1.82, 1.33], "range_of_the_like_atoms'_initial-state_shifts_from_this_one_eV": [0.0, 0.07], "correction_for_the_hole's_images_already_included_eV": 0.0}}, {"line": "N 1s", "atom": "N6", "which_is": "surface N bonded to 4 Ta, and to C of the species", "atoms_like_it_with_itself": 1, "bond_lengths_ang": {"Ta": [2.22, 2.23, 2.26, 2.27], "species C": [1.47]}, "height_over_the_clean_face's_outermost_heavy_atom_ang": 0.3, "binding_energy_eV": {"r²SCAN": 398.46, "RPBE": 398.51, "PBEsol": 398.67}, "shifts": [{"from": "the substrate's own line", "eV": {"r²SCAN": 0.04, "RPBE": 0.06, "PBEsol": 0.03}, "initial-state_part_in_r²SCAN_eV": -0.36, "final-state_part_in_r²SCAN_eV": 0.4}], "in_r²SCAN": {"bader_charge_without_and_with_the_hole_e": [-1.45, -1.29], "correction_for_the_hole's_images_already_included_eV": 0.0}}], "agreement_of_the_functionals": {"shifts_whose_sign_they_agree_on": 4, "shifts_whose_sign_they_disagree_on": 0, "other_shifts_within_0.1_eV_of_zero_in_one_or_more": 2, "their_mean_span": "0.14 eV, or 7% of the shifts' mean size"}, "clean_face's_top_atoms'_binding_energies_in_r²SCAN_eV": ["N bonded to 5 Ta, 0.0 Å deep: 397.65", "Ta bonded to 5 N, 0.7 Å deep: 23.85", "N bonded to 5 Ta, 0.6 Å deep: 397.33"], "structure": {"about": "In Å, with z along the outward normal. The atoms with lines are numbered, and the rest of the species and the slab's nearest atoms follow.", "cell_ang": [[12.409, 0.0, 0.0], [0.0, 12.409, 0.0], [0.0, 0.0, 19.0]], "atoms": ["O1 0.00 0.00 0.00", "C2 -0.82 -1.06 0.09", "O3 0.04 -2.35 0.06", "C4 -1.69 -1.12 1.31", "Ta5 0.03 -2.61 -2.14", "N6 -1.48 -1.20 -1.22", "H -1.08 -1.06 2.21", "H -2.27 -2.04 1.32", "H -2.38 -0.27 1.29", "H 0.91 -2.08 0.41", "Ta 0.04 0.27 -2.06", "N 0.14 -2.88 -4.33", "N -1.39 -4.29 -1.92", "Ta -2.85 -2.64 -2.21", "N 1.72 -1.18 -2.15", "Ta -2.84 0.26 -2.21", "N 1.70 -4.27 -2.11", "Ta -1.31 -1.16 -4.18", "Ta 1.54 -1.17 -4.33", "N -1.40 1.94 -1.95", "Ta -1.56 -4.28 -4.25", "N -4.56 -1.18 -2.06", "Ta 1.84 -4.28 -4.34", "N 1.69 1.92 -2.11", "Ta 0.01 -5.94 -2.21", "Ta 3.38 -2.84 -2.21"]}, "run_times": ["the ground state of a slab in VASP, in PBEsol and then RPBE and then r²SCAN (104 atoms): 2,695 s on 16 vCPUs (AMD EPYC).", "a core hole of a slab in VASP, in PBEsol and then RPBE and then r²SCAN, 6 runs (104 atoms): 2,125 to 2,962 s each on 16 vCPUs (AMD EPYC)."]}